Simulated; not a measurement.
{"formula": "Ba2MgSbAs", "space_group": "Cmc2_1", "property": "large polarons", "method": {"name": "r²SCAN+rVV10, by Fröhlich's model and Feynman's solution of it, from the band masses, the Born charges and the vibrations at Γ, with the response to a field in r²SCAN", "program": "dft", "known_error": "In our tests on six simple semiconductors and halides, the electrons' coupling lay within 20% of the value that follows from measurements in five (listed by Devreese, arXiv:cond-mat/0004497) and was half of it in CuCl (whose measured phonon we took from memory), and holes, edges of d or f bands and compounds of Pb, Bi or Po weren't tested."}, "notes": ["Spin–orbit coupling is left out. Where an edge is made of the levels of Sb or As, other than s levels, it can change that carrier's mass severalfold, and the other values change with the mass.", "Masses are in electron masses, at the polar phonons' energy from each band edge, and α is the Fröhlich coupling. The model leaves out short-range forces, which can trap a carrier whatever its α.", "Here k is in the reciprocal vectors of the cell that is given.", "The remaining notes are on the crystal's structure and ground state.", "Without spin–orbit coupling, a narrow gap in r²SCAN+rVV10 of a compound of Sb, Te, Hg or Tl can be too wide as well as too narrow.", "With spin–orbit coupling a gap in r²SCAN+rVV10 is usually too narrow, so it needn't be nearer the real one than the gap without."], "caution": "Some of these results are doubtful; see the notes after them.", "structure": {"cell": {"a": 4.781, "b": 18.314, "c": 7.948}, "sites": [["Ba", "4a", 0, 0.0312, 0], ["Ba", "4a", 0, 0.1958, 0.2936], ["Mg", "4a", 0, 0.4087, 0.1375], ["Sb", "4a", 0, 0.1695, 0.723], ["As", "4a", 0, 0.4449, 0.7957]], "relaxed_in": "r²SCAN+rVV10", "starting_structure": "a calculated one from the Open Quantum Materials Database"}, "values": {"electron_frohlich_coupling": 1.01, "electron_polaron_binding_meV": 20, "electron_polaron_mass_m_e": 0.46, "hole_frohlich_coupling": 1.04, "hole_polaron_binding_meV": 21, "hole_polaron_mass_m_e": 0.51, "mean_longitudinal_polar_phonon_meV": 20}, "ground_state": {"method": "r²SCAN+rVV10", "program": "dft", "energy_above_hull_meV_per_atom": 30, "magnetic_order": "none"}, "notes_on_the_results": {"notes": ["ε∞ is 8.43 and ε₀ is 16.3, and 1/ε∞ − 1/ε₀, as a mean over directions, is 0.0574. The longitudinal polar modes that screen most lie between 13 and 32 meV.", "Electrons, at the zone-boundary point k = (0, 1, 0): the conductivity mass is 0.38, and α uses ⟨√m⟩² = 0.43. Summed over the polar modes, α is 1.01, and with a mean phonon of 20 meV the length √(ħ/2mω) is 21.2 Å. The polaron is bound by 20.1 meV, and its mass is 0.46. With the band's anisotropy, the coupling is taken to add to the polaron's mass as α = 1.15 would in a round band. By direction and band, the masses run from about 0.20 to 0.79 or more, so one mass stands for them only roughly.", "Holes, at Γ: the conductivity mass is 0.41, and α uses ⟨√m⟩² = 0.46. Summed over the polar modes, α is 1.04, and with a mean phonon of 20 meV the length √(ħ/2mω) is 20.4 Å. The polaron is bound by 20.9 meV, and its mass is 0.51. With the band's anisotropy, the coupling is taken to add to the polaron's mass as α = 1.22 would in a round band. By direction and band, the masses run from about 0.20 to 0.95 or more, so one mass stands for them only roughly.", "With so narrow a calculated gap, ε∞ and a light band's mass can be far off, and the polarons' values with them."]}, "run_times": {"this_property": ["r²SCAN+rVV10 finite-difference Γ-point phonons with their ground state (10 atoms, 60 k-points): 44 s on 16 vCPUs (AMD EPYC).", "r²SCAN DFPT permittivity and Born charges with their ground state (10 atoms, 60 k-points, 270-point k-mesh for the density and further k-points of its own for the field's response): 88 s on 16 vCPUs (AMD EPYC).", "r²SCAN+rVV10 single point with band energies, 2 runs (10 atoms, 36 k-points, bands at 56 k-points): 7 s each on 16 vCPUs (AMD EPYC).", "r²SCAN+rVV10 single point with band energies (10 atoms, 36 k-points, bands at 6 k-points): 18 s on 4 vCPUs (Intel Xeon).", "Together these used 40 vCPU-minutes."]}}